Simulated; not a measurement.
{"series": "on several surfaces: SiH₂(NHtBu)₂ binds at X–H and loses H as H₂", "what_changes": "the surface", "about": "These values are gathered from the members' own records, and the series may have further members that aren't given here. A pair of members is compared in the methods that have both. The methods disagree on it if two put it in opposite orders, each by more than any stated margin, and it's otherwise too close to tell if one is within that margin. Signs are counted likewise. A percentage is null where the mean size is within the margin. Agreement between methods doesn't show that they're right.", "quantities": [{"quantity": "the barrier from the lowest earlier minimum on the surface to the saddle, in eV", "methods_and_checks": [{"for": ["amorphous SiO₂ with 4.1 OH per nm²"], "about": "Plane-wave PAW DFT on slabs in VASP 6.6.1, with no zero-point terms. A learned potential proposed the structures, r²SCAN+rVV10 converged them, and any other method is a single point on those. This sort of step missed our check against measurements. Against 4 measured apparent activation energies, of silanes with silica's OH and of water with Al–CH₃, with zero-point terms added, r²SCAN+rVV10 was off by 0.27 eV on average (31% of their mean size), and too low in 2. On the same structures the error was 0.26 eV (30%) in HSE06-D3(BJ), 0.28 eV (33%) in rev-vdW-DF2, 0.48 eV (56%) in RPBE. Of 5 differences over 0.3 eV between those cases, r²SCAN+rVV10 had the right sign in 3, and was off by 0.45 eV (55%) on average. One reference was measured in supercritical CO₂, and one is our slope through two measured rates. No barrier of a metal precursor, or on a nitride, was checked. As a rough test of energies, one molecule's ligand exchanges in r²SCAN+rVV10 released this share of a whole cycle's measured heat, which includes the film's condensation: 72% for Al₂O₃. These checks, and any counts of repeated searches, are from calculations in our DFT code, another code. On our DFT code's structures for 81 cases, VASP's barriers and energies differed from that code's by a mean 0.016 eV in r²SCAN+rVV10 (1.4% of their mean size), by 0.009 eV or less in HSE06-D3(BJ) and RPBE (under 1%), and by 0.031 eV in rev-vdW-DF2 (3%). In the 38 quickest of 64 cases that were repeated whole, r²SCAN+rVV10's values differed by a median 0.013 eV (1%). But three of those searches ended with another path or site, and had values up to fourfold, or 1.5 eV, apart. RPBE has no dispersion term, so can put a state that dispersion binds, as it does a large adsorbed molecule, far too high. The methods' agreement is therefore also counted without it."}, {"for": ["α-cristobalite SiO₂(101) with 4.9 single silanols per nm²", "β-Si₃N₄(0001) with 6.0 NH₂ and 6.0 NH per nm²"], "about": "Plane-wave PAW DFT on slabs in VASP 6.6.1, with no zero-point terms. A learned potential proposed the structures, r²SCAN+rVV10 converged them, and any other method is a single point on those. This sort of step missed our check against measurements. Against 4 measured apparent activation energies, of silanes with silica's OH and of water with Al–CH₃, with zero-point terms added, r²SCAN+rVV10 was off by 0.27 eV on average (31% of their mean size), and too low in 2. On the same structures the error was 0.26 eV (30%) in HSE06-D3(BJ), 0.28 eV (33%) in rev-vdW-DF2, 0.48 eV (56%) in RPBE. Of 5 differences over 0.3 eV between those cases, r²SCAN+rVV10 had the right sign in 3, and was off by 0.45 eV (55%) on average. One reference was measured in supercritical CO₂, and one is our slope through two measured rates. No barrier of a metal precursor, or on a nitride, was checked. As a rough test of energies, one molecule's ligand exchanges in r²SCAN+rVV10 released this share of a whole cycle's measured heat, which includes the film's condensation: 72% for Al₂O₃. These checks, and any counts of repeated searches, are from calculations in our DFT code, another code. On our DFT code's structures for 81 cases, VASP's barriers and energies differed from that code's by a mean 0.016 eV in r²SCAN+rVV10 (1.4% of their mean size), by 0.009 eV or less in HSE06-D3(BJ) and RPBE (under 1%), and by 0.031 eV in rev-vdW-DF2 (3%). In the 38 quickest of 64 cases that were repeated whole, r²SCAN+rVV10's values differed by a median 0.013 eV (1%). But three of those searches ended with another path or site, and had values up to fourfold, or 1.5 eV, apart. RPBE has no dispersion term, so can put a state that dispersion binds, as it does a large adsorbed molecule, far too high. The methods' agreement is therefore also counted without it. A value “on a cluster” is a hybrid's on the slab, corrected to the named method on a cluster that is cut from it, and so isn't independent of that hybrid's."}], "members": [{"member": "amorphous SiO₂ with 4.1 OH per nm²", "note": "It lies at whichever site of one amorphous patch its own search chose, so a difference from another member can be that of their sites.", "r²SCAN+rVV10": 1.62, "HSE06-D3(BJ)": 1.66, "rev-vdW-DF2": 1.52, "RPBE": 1.46}, {"member": "α-cristobalite SiO₂(101) with 4.9 single silanols per nm²", "r²SCAN+rVV10": 1.51, "HSE06-D3(BJ)": 1.55, "rev-vdW-DF2": 1.47, "RPBE": 1.57, "ωB97M-V on a cluster": 1.61}, {"member": "β-Si₃N₄(0001) with 6.0 NH₂ and 6.0 NH per nm²", "note": "Its own record lists a doubt.", "r²SCAN+rVV10": 1.47, "HSE06-D3(BJ)": 1.44, "rev-vdW-DF2": 1.43, "RPBE": 1.67}], "agreement": {"margin": 0.03, "all methods but RPBE and ωB97M-V on a cluster": {"on_each_member's_sign": {"agree": 3, "disagree": 0}, "on_each_pair's_order": {"agree": 3, "disagree": 0}}, "all methods": {"on_each_member's_sign": {"agree": 3, "disagree": 0}, "on_each_pair's_order": {"agree": 0, "disagree": 3}}, "HSE06-D3(BJ) against r²SCAN+rVV10": {"on_each_member's_sign": {"agree": 3, "disagree": 0}, "on_each_pair's_order": {"agree": 3, "disagree": 0}, "mean_difference": 0.0167, "mean_absolute_difference_as_percent_of_the_mean_size": 2.4, "mean_absolute_difference_in_changes_between_members_as_percent_of_their_mean_size": 46.7}, "rev-vdW-DF2 against r²SCAN+rVV10": {"on_each_member's_sign": {"agree": 3, "disagree": 0}, "on_each_pair's_order": {"agree": 3, "disagree": 0}, "mean_difference": -0.06, "mean_absolute_difference_as_percent_of_the_mean_size": 3.9, "mean_absolute_difference_in_changes_between_members_as_percent_of_their_mean_size": 40.0}, "RPBE against r²SCAN+rVV10": {"on_each_member's_sign": {"agree": 3, "disagree": 0}, "on_each_pair's_order": {"agree": 0, "disagree": 3}, "mean_difference": 0.0333, "mean_absolute_difference_as_percent_of_the_mean_size": 9.1, "mean_absolute_difference_in_changes_between_members_as_percent_of_their_mean_size": 240.0}}}, {"quantity": "the largest rise on the whole way from the reactants to the products, any desorption included, in eV", "methods_and_checks": [{"for": ["amorphous SiO₂ with 4.1 OH per nm²"], "about": "Plane-wave PAW DFT on slabs in VASP 6.6.1, with no zero-point terms. A learned potential proposed the structures, r²SCAN+rVV10 converged them, and any other method is a single point on those. This sort of step missed our check against measurements. Against 4 measured apparent activation energies, of silanes with silica's OH and of water with Al–CH₃, with zero-point terms added, r²SCAN+rVV10 was off by 0.27 eV on average (31% of their mean size), and too low in 2. On the same structures the error was 0.26 eV (30%) in HSE06-D3(BJ), 0.28 eV (33%) in rev-vdW-DF2, 0.48 eV (56%) in RPBE. Of 5 differences over 0.3 eV between those cases, r²SCAN+rVV10 had the right sign in 3, and was off by 0.45 eV (55%) on average. One reference was measured in supercritical CO₂, and one is our slope through two measured rates. No barrier of a metal precursor, or on a nitride, was checked. As a rough test of energies, one molecule's ligand exchanges in r²SCAN+rVV10 released this share of a whole cycle's measured heat, which includes the film's condensation: 72% for Al₂O₃. These checks, and any counts of repeated searches, are from calculations in our DFT code, another code. On our DFT code's structures for 81 cases, VASP's barriers and energies differed from that code's by a mean 0.016 eV in r²SCAN+rVV10 (1.4% of their mean size), by 0.009 eV or less in HSE06-D3(BJ) and RPBE (under 1%), and by 0.031 eV in rev-vdW-DF2 (3%). In the 38 quickest of 64 cases that were repeated whole, r²SCAN+rVV10's values differed by a median 0.013 eV (1%). But three of those searches ended with another path or site, and had values up to fourfold, or 1.5 eV, apart. RPBE has no dispersion term, so can put a state that dispersion binds, as it does a large adsorbed molecule, far too high. The methods' agreement is therefore also counted without it."}, {"for": ["α-cristobalite SiO₂(101) with 4.9 single silanols per nm²", "β-Si₃N₄(0001) with 6.0 NH₂ and 6.0 NH per nm²"], "about": "Plane-wave PAW DFT on slabs in VASP 6.6.1, with no zero-point terms. A learned potential proposed the structures, r²SCAN+rVV10 converged them, and any other method is a single point on those. This sort of step missed our check against measurements. Against 4 measured apparent activation energies, of silanes with silica's OH and of water with Al–CH₃, with zero-point terms added, r²SCAN+rVV10 was off by 0.27 eV on average (31% of their mean size), and too low in 2. On the same structures the error was 0.26 eV (30%) in HSE06-D3(BJ), 0.28 eV (33%) in rev-vdW-DF2, 0.48 eV (56%) in RPBE. Of 5 differences over 0.3 eV between those cases, r²SCAN+rVV10 had the right sign in 3, and was off by 0.45 eV (55%) on average. One reference was measured in supercritical CO₂, and one is our slope through two measured rates. No barrier of a metal precursor, or on a nitride, was checked. As a rough test of energies, one molecule's ligand exchanges in r²SCAN+rVV10 released this share of a whole cycle's measured heat, which includes the film's condensation: 72% for Al₂O₃. These checks, and any counts of repeated searches, are from calculations in our DFT code, another code. On our DFT code's structures for 81 cases, VASP's barriers and energies differed from that code's by a mean 0.016 eV in r²SCAN+rVV10 (1.4% of their mean size), by 0.009 eV or less in HSE06-D3(BJ) and RPBE (under 1%), and by 0.031 eV in rev-vdW-DF2 (3%). In the 38 quickest of 64 cases that were repeated whole, r²SCAN+rVV10's values differed by a median 0.013 eV (1%). But three of those searches ended with another path or site, and had values up to fourfold, or 1.5 eV, apart. RPBE has no dispersion term, so can put a state that dispersion binds, as it does a large adsorbed molecule, far too high. The methods' agreement is therefore also counted without it. A value “on a cluster” is a hybrid's on the slab, corrected to the named method on a cluster that is cut from it, and so isn't independent of that hybrid's."}], "members": [{"member": "amorphous SiO₂ with 4.1 OH per nm²", "note": "It lies at whichever site of one amorphous patch its own search chose, so a difference from another member can be that of their sites.", "r²SCAN+rVV10": 1.62, "HSE06-D3(BJ)": 1.66, "rev-vdW-DF2": 1.52, "RPBE": 1.63}, {"member": "α-cristobalite SiO₂(101) with 4.9 single silanols per nm²", "r²SCAN+rVV10": 1.51, "HSE06-D3(BJ)": 1.55, "rev-vdW-DF2": 1.47, "RPBE": 1.68, "ωB97M-V on a cluster": 1.61}, {"member": "β-Si₃N₄(0001) with 6.0 NH₂ and 6.0 NH per nm²", "note": "Its own record lists a doubt.", "r²SCAN+rVV10": 1.47, "HSE06-D3(BJ)": 1.44, "rev-vdW-DF2": 1.43, "RPBE": 2.1}], "agreement": {"margin": 0.03, "all methods but RPBE and ωB97M-V on a cluster": {"on_each_member's_sign": {"agree": 3, "disagree": 0}, "on_each_pair's_order": {"agree": 3, "disagree": 0}}, "all methods": {"on_each_member's_sign": {"agree": 3, "disagree": 0}, "on_each_pair's_order": {"agree": 0, "disagree": 3}}, "HSE06-D3(BJ) against r²SCAN+rVV10": {"on_each_member's_sign": {"agree": 3, "disagree": 0}, "on_each_pair's_order": {"agree": 3, "disagree": 0}, "mean_difference": 0.0167, "mean_absolute_difference_as_percent_of_the_mean_size": 2.4, "mean_absolute_difference_in_changes_between_members_as_percent_of_their_mean_size": 46.7}, "rev-vdW-DF2 against r²SCAN+rVV10": {"on_each_member's_sign": {"agree": 3, "disagree": 0}, "on_each_pair's_order": {"agree": 3, "disagree": 0}, "mean_difference": -0.06, "mean_absolute_difference_as_percent_of_the_mean_size": 3.9, "mean_absolute_difference_in_changes_between_members_as_percent_of_their_mean_size": 40.0}, "RPBE against r²SCAN+rVV10": {"on_each_member's_sign": {"agree": 3, "disagree": 0}, "on_each_pair's_order": {"agree": 0, "disagree": 3}, "mean_difference": 0.27, "mean_absolute_difference_as_percent_of_the_mean_size": 17.6, "mean_absolute_difference_in_changes_between_members_as_percent_of_their_mean_size": 413.3}}}, {"quantity": "the saddle's energy from the gas, in eV", "methods_and_checks": [{"for": ["amorphous SiO₂ with 4.1 OH per nm²"], "about": "Plane-wave PAW DFT on slabs in VASP 6.6.1, with no zero-point terms. A learned potential proposed the structures, r²SCAN+rVV10 converged them, and any other method is a single point on those. This sort of step missed our check against measurements. Against 4 measured apparent activation energies, of silanes with silica's OH and of water with Al–CH₃, with zero-point terms added, r²SCAN+rVV10 was off by 0.27 eV on average (31% of their mean size), and too low in 2. On the same structures the error was 0.26 eV (30%) in HSE06-D3(BJ), 0.28 eV (33%) in rev-vdW-DF2, 0.48 eV (56%) in RPBE. Of 5 differences over 0.3 eV between those cases, r²SCAN+rVV10 had the right sign in 3, and was off by 0.45 eV (55%) on average. One reference was measured in supercritical CO₂, and one is our slope through two measured rates. No barrier of a metal precursor, or on a nitride, was checked. As a rough test of energies, one molecule's ligand exchanges in r²SCAN+rVV10 released this share of a whole cycle's measured heat, which includes the film's condensation: 72% for Al₂O₃. These checks, and any counts of repeated searches, are from calculations in our DFT code, another code. On our DFT code's structures for 81 cases, VASP's barriers and energies differed from that code's by a mean 0.016 eV in r²SCAN+rVV10 (1.4% of their mean size), by 0.009 eV or less in HSE06-D3(BJ) and RPBE (under 1%), and by 0.031 eV in rev-vdW-DF2 (3%). In the 38 quickest of 64 cases that were repeated whole, r²SCAN+rVV10's values differed by a median 0.013 eV (1%). But three of those searches ended with another path or site, and had values up to fourfold, or 1.5 eV, apart. RPBE has no dispersion term, so can put a state that dispersion binds, as it does a large adsorbed molecule, far too high. The methods' agreement is therefore also counted without it."}, {"for": ["α-cristobalite SiO₂(101) with 4.9 single silanols per nm²", "β-Si₃N₄(0001) with 6.0 NH₂ and 6.0 NH per nm²"], "about": "Plane-wave PAW DFT on slabs in VASP 6.6.1, with no zero-point terms. A learned potential proposed the structures, r²SCAN+rVV10 converged them, and any other method is a single point on those. This sort of step missed our check against measurements. Against 4 measured apparent activation energies, of silanes with silica's OH and of water with Al–CH₃, with zero-point terms added, r²SCAN+rVV10 was off by 0.27 eV on average (31% of their mean size), and too low in 2. On the same structures the error was 0.26 eV (30%) in HSE06-D3(BJ), 0.28 eV (33%) in rev-vdW-DF2, 0.48 eV (56%) in RPBE. Of 5 differences over 0.3 eV between those cases, r²SCAN+rVV10 had the right sign in 3, and was off by 0.45 eV (55%) on average. One reference was measured in supercritical CO₂, and one is our slope through two measured rates. No barrier of a metal precursor, or on a nitride, was checked. As a rough test of energies, one molecule's ligand exchanges in r²SCAN+rVV10 released this share of a whole cycle's measured heat, which includes the film's condensation: 72% for Al₂O₃. These checks, and any counts of repeated searches, are from calculations in our DFT code, another code. On our DFT code's structures for 81 cases, VASP's barriers and energies differed from that code's by a mean 0.016 eV in r²SCAN+rVV10 (1.4% of their mean size), by 0.009 eV or less in HSE06-D3(BJ) and RPBE (under 1%), and by 0.031 eV in rev-vdW-DF2 (3%). In the 38 quickest of 64 cases that were repeated whole, r²SCAN+rVV10's values differed by a median 0.013 eV (1%). But three of those searches ended with another path or site, and had values up to fourfold, or 1.5 eV, apart. RPBE has no dispersion term, so can put a state that dispersion binds, as it does a large adsorbed molecule, far too high. The methods' agreement is therefore also counted without it. A value “on a cluster” is a hybrid's on the slab, corrected to the named method on a cluster that is cut from it, and so isn't independent of that hybrid's."}], "members": [{"member": "amorphous SiO₂ with 4.1 OH per nm²", "note": "It lies at whichever site of one amorphous patch its own search chose, so a difference from another member can be that of their sites.", "r²SCAN+rVV10": 0.3, "HSE06-D3(BJ)": 0.3, "rev-vdW-DF2": 0.23, "RPBE": 1.63}, {"member": "α-cristobalite SiO₂(101) with 4.9 single silanols per nm²", "r²SCAN+rVV10": 0.28, "HSE06-D3(BJ)": 0.31, "rev-vdW-DF2": 0.32, "RPBE": 1.68, "ωB97M-V on a cluster": 0.4}, {"member": "β-Si₃N₄(0001) with 6.0 NH₂ and 6.0 NH per nm²", "note": "Its own record lists a doubt.", "r²SCAN+rVV10": 0.72, "HSE06-D3(BJ)": 0.64, "rev-vdW-DF2": 0.78, "RPBE": 2.1, "ωB97M-V on a cluster": 0.8}], "agreement": {"margin": 0.03, "all methods but RPBE and ωB97M-V on a cluster": {"on_each_member's_sign": {"agree": 3, "disagree": 0}, "on_each_pair's_order": {"agree": 2, "disagree": 0, "too_close_to_tell": 1}}, "all methods": {"on_each_member's_sign": {"agree": 3, "disagree": 0}, "on_each_pair's_order": {"agree": 2, "disagree": 0, "too_close_to_tell": 1}}, "HSE06-D3(BJ) against r²SCAN+rVV10": {"on_each_member's_sign": {"agree": 3, "disagree": 0}, "on_each_pair's_order": {"agree": 2, "disagree": 0, "too_close_to_tell": 1}, "mean_difference": -0.0167, "mean_absolute_difference_as_percent_of_the_mean_size": 8.5, "mean_absolute_difference_in_changes_between_members_as_percent_of_their_mean_size": 25.0}, "rev-vdW-DF2 against r²SCAN+rVV10": {"on_each_member's_sign": {"agree": 3, "disagree": 0}, "on_each_pair's_order": {"agree": 2, "disagree": 0, "too_close_to_tell": 1}, "mean_difference": 0.01, "mean_absolute_difference_as_percent_of_the_mean_size": 13.1, "mean_absolute_difference_in_changes_between_members_as_percent_of_their_mean_size": 29.5}, "RPBE against r²SCAN+rVV10": {"on_each_member's_sign": {"agree": 3, "disagree": 0}, "on_each_pair's_order": {"agree": 2, "disagree": 0, "too_close_to_tell": 1}, "mean_difference": 1.37, "mean_absolute_difference_as_percent_of_the_mean_size": 316.2, "mean_absolute_difference_in_changes_between_members_as_percent_of_their_mean_size": 15.9}, "ωB97M-V on a cluster against r²SCAN+rVV10": {"on_each_member's_sign": {"agree": 2, "disagree": 0}, "on_each_pair's_order": {"agree": 1, "disagree": 0}, "mean_difference": 0.1, "mean_absolute_difference_as_percent_of_the_mean_size": 20.0, "mean_absolute_difference_in_changes_between_members_as_percent_of_their_mean_size": 9.1}}}, {"quantity": "the adsorption energy, in eV", "methods_and_checks": [{"for": ["amorphous SiO₂ with 4.1 OH per nm²"], "about": "Plane-wave PAW DFT on slabs in VASP 6.6.1, with no zero-point terms. A learned potential proposed the structures, r²SCAN+rVV10 converged them, and any other method is a single point on those. This sort of step missed our check against measurements. Against 4 measured apparent activation energies, of silanes with silica's OH and of water with Al–CH₃, with zero-point terms added, r²SCAN+rVV10 was off by 0.27 eV on average (31% of their mean size), and too low in 2. On the same structures the error was 0.26 eV (30%) in HSE06-D3(BJ), 0.28 eV (33%) in rev-vdW-DF2, 0.48 eV (56%) in RPBE. Of 5 differences over 0.3 eV between those cases, r²SCAN+rVV10 had the right sign in 3, and was off by 0.45 eV (55%) on average. One reference was measured in supercritical CO₂, and one is our slope through two measured rates. No barrier of a metal precursor, or on a nitride, was checked. As a rough test of energies, one molecule's ligand exchanges in r²SCAN+rVV10 released this share of a whole cycle's measured heat, which includes the film's condensation: 72% for Al₂O₃. These checks, and any counts of repeated searches, are from calculations in our DFT code, another code. On our DFT code's structures for 81 cases, VASP's barriers and energies differed from that code's by a mean 0.016 eV in r²SCAN+rVV10 (1.4% of their mean size), by 0.009 eV or less in HSE06-D3(BJ) and RPBE (under 1%), and by 0.031 eV in rev-vdW-DF2 (3%). In the 38 quickest of 64 cases that were repeated whole, r²SCAN+rVV10's values differed by a median 0.013 eV (1%). But three of those searches ended with another path or site, and had values up to fourfold, or 1.5 eV, apart. RPBE has no dispersion term, so can put a state that dispersion binds, as it does a large adsorbed molecule, far too high. The methods' agreement is therefore also counted without it."}, {"for": ["α-cristobalite SiO₂(101) with 4.9 single silanols per nm²", "β-Si₃N₄(0001) with 6.0 NH₂ and 6.0 NH per nm²"], "about": "Plane-wave PAW DFT on slabs in VASP 6.6.1, with no zero-point terms. A learned potential proposed the structures, r²SCAN+rVV10 converged them, and any other method is a single point on those. This sort of step missed our check against measurements. Against 4 measured apparent activation energies, of silanes with silica's OH and of water with Al–CH₃, with zero-point terms added, r²SCAN+rVV10 was off by 0.27 eV on average (31% of their mean size), and too low in 2. On the same structures the error was 0.26 eV (30%) in HSE06-D3(BJ), 0.28 eV (33%) in rev-vdW-DF2, 0.48 eV (56%) in RPBE. Of 5 differences over 0.3 eV between those cases, r²SCAN+rVV10 had the right sign in 3, and was off by 0.45 eV (55%) on average. One reference was measured in supercritical CO₂, and one is our slope through two measured rates. No barrier of a metal precursor, or on a nitride, was checked. As a rough test of energies, one molecule's ligand exchanges in r²SCAN+rVV10 released this share of a whole cycle's measured heat, which includes the film's condensation: 72% for Al₂O₃. These checks, and any counts of repeated searches, are from calculations in our DFT code, another code. On our DFT code's structures for 81 cases, VASP's barriers and energies differed from that code's by a mean 0.016 eV in r²SCAN+rVV10 (1.4% of their mean size), by 0.009 eV or less in HSE06-D3(BJ) and RPBE (under 1%), and by 0.031 eV in rev-vdW-DF2 (3%). In the 38 quickest of 64 cases that were repeated whole, r²SCAN+rVV10's values differed by a median 0.013 eV (1%). But three of those searches ended with another path or site, and had values up to fourfold, or 1.5 eV, apart. RPBE has no dispersion term, so can put a state that dispersion binds, as it does a large adsorbed molecule, far too high. The methods' agreement is therefore also counted without it. A value “on a cluster” is a hybrid's on the slab, corrected to the named method on a cluster that is cut from it, and so isn't independent of that hybrid's."}], "members": [{"member": "amorphous SiO₂ with 4.1 OH per nm²", "note": "It lies at whichever site of one amorphous patch its own search chose, so a difference from another member can be that of their sites.", "r²SCAN+rVV10": -1.32, "HSE06-D3(BJ)": -1.36, "rev-vdW-DF2": -1.29, "RPBE": 0.16}, {"member": "α-cristobalite SiO₂(101) with 4.9 single silanols per nm²", "r²SCAN+rVV10": -1.23, "HSE06-D3(BJ)": -1.24, "rev-vdW-DF2": -1.16, "RPBE": 0.12, "ωB97M-V on a cluster": -1.21}, {"member": "β-Si₃N₄(0001) with 6.0 NH₂ and 6.0 NH per nm²", "note": "Its own record lists a doubt.", "r²SCAN+rVV10": -0.75, "HSE06-D3(BJ)": -0.8, "rev-vdW-DF2": -0.65, "RPBE": 0.43}], "agreement": {"margin": 0.03, "all methods but RPBE and ωB97M-V on a cluster": {"on_each_member's_sign": {"agree": 3, "disagree": 0}, "on_each_pair's_order": {"agree": 3, "disagree": 0}}, "all methods": {"on_each_member's_sign": {"agree": 0, "disagree": 3}, "on_each_pair's_order": {"agree": 2, "disagree": 1}}, "HSE06-D3(BJ) against r²SCAN+rVV10": {"on_each_member's_sign": {"agree": 3, "disagree": 0}, "on_each_pair's_order": {"agree": 3, "disagree": 0}, "mean_difference": -0.0333, "mean_absolute_difference_as_percent_of_the_mean_size": 3.0, "mean_absolute_difference_in_changes_between_members_as_percent_of_their_mean_size": 7.0}, "rev-vdW-DF2 against r²SCAN+rVV10": {"on_each_member's_sign": {"agree": 3, "disagree": 0}, "on_each_pair's_order": {"agree": 3, "disagree": 0}, "mean_difference": 0.0667, "mean_absolute_difference_as_percent_of_the_mean_size": 6.1, "mean_absolute_difference_in_changes_between_members_as_percent_of_their_mean_size": 12.3}, "RPBE against r²SCAN+rVV10": {"on_each_member's_sign": {"agree": 0, "disagree": 3}, "on_each_pair's_order": {"agree": 2, "disagree": 1}, "mean_difference": 1.34, "mean_absolute_difference_as_percent_of_the_mean_size": 121.5, "mean_absolute_difference_in_changes_between_members_as_percent_of_their_mean_size": 52.6}}}, {"quantity": "the reaction energy, in eV", "methods_and_checks": [{"for": ["amorphous SiO₂ with 4.1 OH per nm²"], "about": "Plane-wave PAW DFT on slabs in VASP 6.6.1, with no zero-point terms. A learned potential proposed the structures, r²SCAN+rVV10 converged them, and any other method is a single point on those. This sort of step missed our check against measurements. Against 4 measured apparent activation energies, of silanes with silica's OH and of water with Al–CH₃, with zero-point terms added, r²SCAN+rVV10 was off by 0.27 eV on average (31% of their mean size), and too low in 2. On the same structures the error was 0.26 eV (30%) in HSE06-D3(BJ), 0.28 eV (33%) in rev-vdW-DF2, 0.48 eV (56%) in RPBE. Of 5 differences over 0.3 eV between those cases, r²SCAN+rVV10 had the right sign in 3, and was off by 0.45 eV (55%) on average. One reference was measured in supercritical CO₂, and one is our slope through two measured rates. No barrier of a metal precursor, or on a nitride, was checked. As a rough test of energies, one molecule's ligand exchanges in r²SCAN+rVV10 released this share of a whole cycle's measured heat, which includes the film's condensation: 72% for Al₂O₃. These checks, and any counts of repeated searches, are from calculations in our DFT code, another code. On our DFT code's structures for 81 cases, VASP's barriers and energies differed from that code's by a mean 0.016 eV in r²SCAN+rVV10 (1.4% of their mean size), by 0.009 eV or less in HSE06-D3(BJ) and RPBE (under 1%), and by 0.031 eV in rev-vdW-DF2 (3%). In the 38 quickest of 64 cases that were repeated whole, r²SCAN+rVV10's values differed by a median 0.013 eV (1%). But three of those searches ended with another path or site, and had values up to fourfold, or 1.5 eV, apart. RPBE has no dispersion term, so can put a state that dispersion binds, as it does a large adsorbed molecule, far too high. The methods' agreement is therefore also counted without it."}, {"for": ["α-cristobalite SiO₂(101) with 4.9 single silanols per nm²", "β-Si₃N₄(0001) with 6.0 NH₂ and 6.0 NH per nm²"], "about": "Plane-wave PAW DFT on slabs in VASP 6.6.1, with no zero-point terms. A learned potential proposed the structures, r²SCAN+rVV10 converged them, and any other method is a single point on those. This sort of step missed our check against measurements. Against 4 measured apparent activation energies, of silanes with silica's OH and of water with Al–CH₃, with zero-point terms added, r²SCAN+rVV10 was off by 0.27 eV on average (31% of their mean size), and too low in 2. On the same structures the error was 0.26 eV (30%) in HSE06-D3(BJ), 0.28 eV (33%) in rev-vdW-DF2, 0.48 eV (56%) in RPBE. Of 5 differences over 0.3 eV between those cases, r²SCAN+rVV10 had the right sign in 3, and was off by 0.45 eV (55%) on average. One reference was measured in supercritical CO₂, and one is our slope through two measured rates. No barrier of a metal precursor, or on a nitride, was checked. As a rough test of energies, one molecule's ligand exchanges in r²SCAN+rVV10 released this share of a whole cycle's measured heat, which includes the film's condensation: 72% for Al₂O₃. These checks, and any counts of repeated searches, are from calculations in our DFT code, another code. On our DFT code's structures for 81 cases, VASP's barriers and energies differed from that code's by a mean 0.016 eV in r²SCAN+rVV10 (1.4% of their mean size), by 0.009 eV or less in HSE06-D3(BJ) and RPBE (under 1%), and by 0.031 eV in rev-vdW-DF2 (3%). In the 38 quickest of 64 cases that were repeated whole, r²SCAN+rVV10's values differed by a median 0.013 eV (1%). But three of those searches ended with another path or site, and had values up to fourfold, or 1.5 eV, apart. RPBE has no dispersion term, so can put a state that dispersion binds, as it does a large adsorbed molecule, far too high. The methods' agreement is therefore also counted without it. A value “on a cluster” is a hybrid's on the slab, corrected to the named method on a cluster that is cut from it, and so isn't independent of that hybrid's."}], "members": [{"member": "amorphous SiO₂ with 4.1 OH per nm²", "note": "It lies at whichever site of one amorphous patch its own search chose, so a difference from another member can be that of their sites.", "r²SCAN+rVV10": -2.17, "HSE06-D3(BJ)": -2.14, "rev-vdW-DF2": -2.07, "RPBE": -0.84}, {"member": "α-cristobalite SiO₂(101) with 4.9 single silanols per nm²", "r²SCAN+rVV10": -2.1, "HSE06-D3(BJ)": -2.07, "rev-vdW-DF2": -1.99, "RPBE": -0.86, "ωB97M-V on a cluster": -2.14}, {"member": "β-Si₃N₄(0001) with 6.0 NH₂ and 6.0 NH per nm²", "note": "Its own record lists a doubt.", "r²SCAN+rVV10": -1.11, "HSE06-D3(BJ)": -1.14, "rev-vdW-DF2": -1.02, "RPBE": 0.28, "ωB97M-V on a cluster": -1.18}], "agreement": {"margin": 0.03, "all methods but RPBE and ωB97M-V on a cluster": {"on_each_member's_sign": {"agree": 3, "disagree": 0}, "on_each_pair's_order": {"agree": 3, "disagree": 0}}, "all methods": {"on_each_member's_sign": {"agree": 2, "disagree": 1}, "on_each_pair's_order": {"agree": 2, "disagree": 0, "too_close_to_tell": 1}}, "HSE06-D3(BJ) against r²SCAN+rVV10": {"on_each_member's_sign": {"agree": 3, "disagree": 0}, "on_each_pair's_order": {"agree": 3, "disagree": 0}, "mean_difference": 0.01, "mean_absolute_difference_as_percent_of_the_mean_size": 1.7, "mean_absolute_difference_in_changes_between_members_as_percent_of_their_mean_size": 5.7}, "rev-vdW-DF2 against r²SCAN+rVV10": {"on_each_member's_sign": {"agree": 3, "disagree": 0}, "on_each_pair's_order": {"agree": 3, "disagree": 0}, "mean_difference": 0.1, "mean_absolute_difference_as_percent_of_the_mean_size": 5.6, "mean_absolute_difference_in_changes_between_members_as_percent_of_their_mean_size": 1.9}, "RPBE against r²SCAN+rVV10": {"on_each_member's_sign": {"agree": 2, "disagree": 1}, "on_each_pair's_order": {"agree": 2, "disagree": 0, "too_close_to_tell": 1}, "mean_difference": 1.32, "mean_absolute_difference_as_percent_of_the_mean_size": 73.6, "mean_absolute_difference_in_changes_between_members_as_percent_of_their_mean_size": 14.2}, "ωB97M-V on a cluster against r²SCAN+rVV10": {"on_each_member's_sign": {"agree": 2, "disagree": 0}, "on_each_pair's_order": {"agree": 1, "disagree": 0}, "mean_difference": -0.055, "mean_absolute_difference_as_percent_of_the_mean_size": 3.4, "mean_absolute_difference_in_changes_between_members_as_percent_of_their_mean_size": 3.0}}}]}